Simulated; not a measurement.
{"series": "One layer on ZrSSe (S–Zr–Se from the bottom), parallel, on a common lattice", "what_changes": "the upper layer", "about": "These values are gathered from the members' own records, and the series may have further members that aren't given here. A pair of members is compared in the methods that have both. The methods disagree on it if two put it in opposite orders, each by more than any stated margin, and it's otherwise too close to tell if one is within that margin. Signs are counted likewise. A percentage is null where the mean size is within the margin. Agreement between methods doesn't show that they're right.", "quantities": [{"quantity": "the barrier to sliding out of the lower hollow, in meV per cell"}, {"quantity": "the binding energy, in meV/Å²"}, {"quantity": "the spacing in the lower hollow, in Å", "methods_and_checks": ["Plane-wave PAW DFT in VASP, for free-standing layers with static nuclei, each in its method's own structure. Any values in HSE06 or the RPA are instead single points on the r²SCAN+rVV10 structures. Each layer's type of structure is assumed, and it may never have been made in that form. r²SCAN+rVV10's steps are 10% off measured ones in bilayers and 20% in thicker stacks, for BN and dichalcogenides. It puts MoS₂'s above those of WS₂, MoSe₂ and WSe₂, where the one study of all four puts it lowest. Barriers, binding energies and gaps weren't checked against measurements, and the one wall's width that was is 51% too large. "], "members": [{"member": "ZrSSe (Se–Zr–S from the bottom)", "r²SCAN+rVV10": 3.082, "LDA": 2.791}, {"member": "ZrSSe (S–Zr–Se from the bottom)", "r²SCAN+rVV10": 3.05, "LDA": 2.792}], "agreement": {"margin": 0.005, "all methods": {"on_each_member's_sign": {"agree": 2, "disagree": 0}, "on_each_pair's_order": {"agree": 0, "disagree": 0, "too_close_to_tell": 1}}, "LDA against r²SCAN+rVV10": {"on_each_member's_sign": {"agree": 2, "disagree": 0}, "on_each_pair's_order": {"agree": 0, "disagree": 0, "too_close_to_tell": 1}, "mean_difference": -0.274, "mean_absolute_difference_as_percent_of_the_mean_size": 9.0, "mean_absolute_difference_in_changes_between_members_as_percent_of_their_mean_size": 103.1}}}, {"quantity": "the gap in the hollow that is lower in r²SCAN+rVV10, in eV", "methods_and_checks": ["Plane-wave PAW DFT in VASP, for free-standing layers with static nuclei, each in its method's own structure. Any values in HSE06 or the RPA are instead single points on the r²SCAN+rVV10 structures. Each layer's type of structure is assumed, and it may never have been made in that form. r²SCAN+rVV10's steps are 10% off measured ones in bilayers and 20% in thicker stacks, for BN and dichalcogenides. It puts MoS₂'s above those of WS₂, MoSe₂ and WSe₂, where the one study of all four puts it lowest. Barriers, binding energies and gaps weren't checked against measurements, and the one wall's width that was is 51% too large. "], "members": [{"member": "ZrSSe (Se–Zr–S from the bottom)", "r²SCAN+rVV10": 1.006, "LDA": 0.404, "HSE06": 1.407}, {"member": "ZrSSe (S–Zr–Se from the bottom)", "r²SCAN+rVV10": 0.98, "LDA": 0.382, "HSE06": 1.391}], "agreement": {"margin": 0.02, "all methods": {"on_each_member's_sign": {"agree": 2, "disagree": 0}, "on_each_pair's_order": {"agree": 0, "disagree": 0, "too_close_to_tell": 1}}, "LDA against r²SCAN+rVV10": {"on_each_member's_sign": {"agree": 2, "disagree": 0}, "on_each_pair's_order": {"agree": 1, "disagree": 0}, "mean_difference": -0.6, "mean_absolute_difference_as_percent_of_the_mean_size": 60.4, "mean_absolute_difference_in_changes_between_members_as_percent_of_their_mean_size": 15.4}, "HSE06 against r²SCAN+rVV10": {"on_each_member's_sign": {"agree": 2, "disagree": 0}, "on_each_pair's_order": {"agree": 0, "disagree": 0, "too_close_to_tell": 1}, "mean_difference": 0.406, "mean_absolute_difference_as_percent_of_the_mean_size": 40.9, "mean_absolute_difference_in_changes_between_members_as_percent_of_their_mean_size": 38.5}}}]}